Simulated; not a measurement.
{"formula": "Y3Al5", "space_group": "Cmcm", "property": "electric field gradients and quadrupole couplings", "method": {"name": "r²SCAN", "program": "dft", "known_error": "In our tests on 74 crystals, 83 quadrupole couplings of various elements lay typically 10% from the measured ones, and within 25% four times in five, though small ones can be far off."}, "notes": ["The gradients are for atoms at rest. Vzz is the tensor's principal value of largest size. A coupling is the size of eQVzz/h, for the isotope's tabulated quadrupole moment Q (Stone, IAEA, INDC(NDS)-0833, 2021). A site's number counts its element's sites in the structure's order."], "caution": "Some of these results are doubtful; see the notes after them.", "structure": {"cell": {"a": 9.456, "b": 7.611, "c": 9.818}, "sites": [["Y", "4c", 0, 0.1411, 0.25], ["Y", "8e", 0.2981, 0, 0], ["Al", "4c", 0, 0.533, 0.25], ["Al", "8f", 0, 0.1848, 0.5589], ["Al", "8g", 0.205, 0.7938, 0.25]], "relaxed_in": "r²SCAN", "starting_structure": "a guess, made by putting other elements into another crystal's structure, and relaxing or resizing it with learned potentials"}, "values": {"sites": {"Y1": {"Vzz_1e21_V_per_m2": -1.19, "asymmetry": 0.01}, "Y2": {"Vzz_1e21_V_per_m2": 2.87, "asymmetry": 0.51}, "Al1": {"Vzz_1e21_V_per_m2": 1.42, "asymmetry": 0.99, "isotope": "27Al", "quadrupole_coupling_size_MHz": 5.04, "highest_NQR_line_MHz": 1.34}, "Al2": {"Vzz_1e21_V_per_m2": 1.09, "asymmetry": 0.28, "Vzz_axis": "towards a neighbouring Al", "isotope": "27Al", "quadrupole_coupling_size_MHz": 3.87, "highest_NQR_line_MHz": 1.14}, "Al3": {"Vzz_1e21_V_per_m2": 1.6, "asymmetry": 0.51, "Vzz_axis": "towards a neighbouring Al", "isotope": "27Al", "quadrupole_coupling_size_MHz": 5.68, "highest_NQR_line_MHz": 1.63}}}, "ground_state": {"method": "r²SCAN", "program": "dft", "energy_above_hull_meV_per_atom": 56, "magnetic_order": "none"}, "notes_on_the_results": {"notes": ["By Löwdin's projections, Al1's p orbital along the axis of Vzz holds 0.68 electrons, and the two across it 0.75 each on average; Al2's p orbital along the axis of Vzz holds 0.70 electrons, and the two across it 0.81 each on average; Al3's p orbital along the axis of Vzz holds 0.68 electrons, and the two across it 0.81 each on average. These counts move charge from anions to cations, so they compare only between sites with like neighbours, and to about 0.03 electron. In our tests an imbalance of under 0.2 electron followed the gradient poorly.", "At Y1 and Y2, a coarser mesh of k-points may change the gradient by up to a quarter, or by 0.04 × 10²¹ V/m² where it is small.", "Where the asymmetry is near 1, Vzz's sign and axis say little."]}, "run_times": {"this_property": ["r²SCAN single point with electric field gradients, 2 runs (16 atoms): 8 s (256 k-points) and 14 s (648 k-points) on 16 vCPUs (AMD EPYC).", "r²SCAN single point (16 atoms, 256 k-points): 8 s on 16 vCPUs (AMD EPYC).", "Together these used 8.0 vCPU-minutes."]}}